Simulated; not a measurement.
{"formula": "Sr2HfVO6", "space_group": "C2/m", "property": "altermagnetism and spin splitting", "method": {"name": "r²SCAN+U (U = 1 eV on V)", "program": "dft", "known_error": "Its classing of a given order agreed with a second analysis for all 137 antiferromagnets in our tests, so it is as sure as the calculated order and structure."}, "notes": ["In the calculated order, spins are opposed in all of the V–V pairs at 5.58 Å and in none at 5.62 Å. The real crystal's pattern can be another.", "The values leave out spin–orbit coupling.", "The remaining notes are on the crystal's structure and ground state.", "r²SCAN+U can choose the wrong magnetic order, or give one to a crystal that really has none.", "A U can give moments to a compound with one d electron that really has none, as it does the metal SrVO₃, and VO₂, whose ions really pair."], "values": {"is_altermagnet": false, "largest_spin_moment_within_a_sphere_μB": 0.77}, "structure": {"cell": {"a": 7.81, "b": 8.077, "c": 5.576, "beta": 134.39}, "sites": [["Sr", "4g", 0, 0.2492, 0], ["Hf", "2c", 0, 0, 0.5], ["V", "2d", 0, 0.5, 0.5], ["O", "4h", 0, 0.2549, 0.5], ["O", "4i", 0.2183, 0, 0.0109], ["O", "4i", 0.3004, 0, 0.5739]], "relaxed_in": "r²SCAN+U (U = 1 eV on V)", "starting_structure": "a calculated one from the Alexandria database"}, "ground_state": {"method": "r²SCAN+U", "program": "dft", "energy_above_hull_meV_per_atom": 22, "magnetic_order": "antiferromagnetic"}, "notes_on_the_results": {"notes": ["It isn't an altermagnet, since a translation takes one spin's atoms to the other's, which makes the two spins' bands the same at every k-point. None of the orders that were searched is one.", "The remaining notes are on the crystal's structure and ground state.", "The crystal's relaxation began in space group P-1 with 10 atoms in the primitive cell, and ended within 0.03 Å of the higher symmetry of space group C2/m."]}}